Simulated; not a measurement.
{"formula": "BS", "space_group": "R-3m", "property": "point defect", "of": {"defect": "S vacancy"}, "method": {"name": "r²SCAN+rVV10 supercell at one k-point, searched from several starting structures in PBEsol, corrected for its size, and set against HSE06's band edges", "program": "VASP 6.6.1, with our DFT code for the band edges and the permittivity, and pydefect 0.10.1 for the correction", "known_error": "Seven anion vacancies' levels were 0.6 eV from measured ones on average; formation energies were 0.5 eV off for Schottky and Frenkel pairs, nearly all in halides, and a like calculation of neutral oxygen vacancies was 0.8 eV off."}, "notes": ["Charges from +2 to −4 were calculated, in a supercell of 64 atoms whose images lie 9.8 Å apart. There, at one mean-value k-point, away from Γ, VASP relaxed 22 defect structures with PBEsol, and then, with r²SCAN+rVV10, the best at each charge that the defect held. A relaxation stops, often at its first step in the second functional, once it is predicted to gain under 4 meV more in the first or 8 meV in the second, and that gain is counted. One that runs out of steps may have up to 50 meV left. The size correction (after Kumagai and Oba) uses a static permittivity of 4.0 to 7.6 by axis.", "The remaining notes are on the crystal's structure and ground state.", "The gap in r²SCAN+rVV10 is typically 20 to 30% too narrow, by our tests."], "caution": "Some of these results are doubtful; see the notes after them.", "values": {"host_band_gap_eV": 2.96, "stable_charges": [1, 0, -2], "transition_levels": [{"charges": "+1/0", "above_valence_band_eV": 0.37, "below_conduction_band_eV": 2.59}, {"charges": "0/-2", "above_valence_band_eV": 1.3, "below_conduction_band_eV": 1.65}], "formation_energy_with_fermi_level_at_valence_band_top_eV": {"+1": 3.6, "0": 3.97, "-1": 5.69, "-2": 6.58, "-3": 9.97, "-4": 13.24}, "formation_energy_with_fermi_level_in_mid_gap_eV": 3.62, "growth_for_these_energies": {"favours_the_defect": "most", "chemical_potentials_from_elements_at_0_K_eV": {"S": -0.73}, "in_equilibrium_with": ["solid B₆S from our own calculations"]}, "opposite_growth": {"chemical_potentials_from_elements_at_0_K_eV": {"S": -0.45}, "in_equilibrium_with": ["solid B₂S₃ from Alexandria"], "adds_to_formation_energy_eV": 0.28}, "unpaired_electrons": {"+1": 1, "0": 0, "-2": 0}, "capture_of_a_carrier": {"charge_before": -1, "captures": "hole", "zero_phonon_line_eV": 1.72, "relaxation_energy_eV": 0.71, "mean_phonon_energy_meV": 41, "huang_rhys_factor": 17.6, "classical_barrier_to_nonradiative_capture_eV": 0.35, "emission_peak_if_radiative_eV": 1.0, "emission_width_at_300_K_eV": 0.49}}, "structure": {"cell": {"a": 3.05, "c": 20.446}, "sites": [["B", "6c", 0, 0, 0.0415], ["S", "6c", 0, 0, 0.251]], "relaxed_in": "r²SCAN+rVV10", "starting_structure": "a calculated one from the Open Quantum Materials Database"}, "ground_state": {"method": "r²SCAN+rVV10", "program": "our DFT code", "energy_above_hull_meV_per_atom": 0, "magnetic_order": "none"}, "notes_on_the_results": {"notes": ["Aligned by the mean electrostatic potential, HSE06's valence-band top lies 0.46 eV below r²SCAN+rVV10's, and its conduction-band bottom 0.24 eV above r²SCAN+rVV10's, whose gap is 2.26 eV with the supercell's settings. Unless it is said below, a deep level stays put while those edges move, so its depth changes by that edge's shift.", "The level (0/−2) takes more than one electron at once (negative U), and there the charge −1 lies 0.41 eV higher.", "At a charge of 0, its 3 nearest B (at first 1.95 Å away) move about 0.05 Å outwards. At a charge of +1, with one unpaired electron and 62% of the atoms' spin on three B, its 3 nearest B (at first 1.95 Å away) move about 0.25 Å outwards. At a charge of −2, one B atom nearby moves 1.6 Å, and then has 3 B at 1.72 to 1.80 Å.", "At a charge of −4 it or the atoms near it can rearrange, but the best such structure that was found misses being stable by 0.74 eV where it comes nearest: one B atom nearby moves 1.8 Å, into the empty site, and then has 4 B at 1.61 to 1.79 Å, while one other B atom moves 0.9 Å towards the site.", "At a charge of −1 the defect can capture a hole from the valence-band top, which frees 1.72 eV. The atoms then move, by 3.3 amu^½ Å in mass-weighted distance, and give 0.71 eV to phonons, so the emission peaks at 1.00 eV. Of that relaxation, 0.02 eV is the correction for the cell's size, mostly for the ions' polarisation beyond it. The motion and its forces are only those within the cell. By the forces that set off that motion, the phonons' mean energy is 41 meV, and so the Huang–Rhys factor is 18. That makes the band 0.40 eV wide at half its height in the cold, and 0.49 eV at 300 K. The two states' parabolas cross 0.35 eV up, which is the classical barrier to capture without light. Any error in HSE06's gap passes into these energies. This capture is at the level (0/−1), 1.72 eV above the valence-band top and 1.24 eV below the conduction-band bottom. That isn't among the levels above, since the state at a charge of −1 misses being stable by 0.41 eV where it comes nearest. In that state, with one unpaired electron and 54% of the atoms' spin on one B, its 3 nearest B (at first 1.95 Å away) move by up to 0.1 Å outwards and 0.3 Å inwards. Stiff modes rule the phonons' mean energy, so the Huang–Rhys factor is a lower bound. In our tests in GaN, this method's emission peaks were 0.15 to 0.9 eV too low.", "These numbers aren't settled, and are only for information. With the Fermi level at the valence-band top, the formation energy came out at 3.88 eV at a charge of +2.", "The size correction reaches 5.6 eV, so the energy at a charge of −2, −3 and −4 is less sure. The level (+1/0) lies inside r²SCAN's own valence band, and would leave the gap if it moved with that edge to HSE06's. Only the nearest neighbours are listed, so longer bonds may be left out. HSE06 often makes so wide a gap too narrow, by a few tenths of an eV or, in the widest, by over 2 eV, so levels may lie further from one edge or both than is given, and one just inside the true gap may be missed. The edges' error also passes into the formation energies of charged states, and of those with a shallow or localised carrier."]}, "run_times": {"this_property": ["Our DFT code, r²SCAN single point, 2 runs (4 atoms): 2 s (200 k-points) and 3 s (722 k-points) on 4 vCPUs (Intel Xeon 6975P-C).", "Our DFT code, r²SCAN single point with band energies, 3 runs (4 atoms): from 5 s (200 k-points, bands at 34 k-points) to 12 s (200 k-points, bands at 105 k-points) on 4 vCPUs, summing to 22 s.", "Our DFT code, HSE06 single point with band energies (4 atoms, 200 k-points, bands at 3 k-points): 14 s on 16 vCPUs (AMD EPYC).", "Our DFT code, r²SCAN DFPT Γ-point phonons, permittivity and Born charges with their ground state (4 atoms, 200 k-points, further k-points of its own for the field's response): 16 s on 4 vCPUs (AMD EPYC).", "pydefect, finite-size charge corrections, 25 runs: 2 to 4 s each on 4 vCPUs (AMD EPYC), summing to 57 s.", "Its runs, timed or not, include those on the perfect crystal, and any on an element, but not those behind its hull of competing phases."]}}